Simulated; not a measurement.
{"formula": "Ho2Sn2O7", "space_group": "Fd-3m", "property": "band gap", "method": {"name": "HSE06, without phonons or spin–orbit coupling, but for the values that name the coupling", "program": "our DFT code"}, "notes": ["Real 4f levels can lie within the gap, and absorb light below it.", "The remaining notes are on the crystal's structure and ground state.", "Ho is calculated as trivalent, with its 4f electrons held in the core, so their moment and levels are left out. Its PAW file is pslibrary's, regenerated with an added f projector that was set by agreement with VASP.", "The ground state's values with spin–orbit coupling are our DFT code's without it, plus the changes that VASP finds in r²SCAN, since our DFT code can't add it with our PAW files that hold 4f electrons in the core."], "values": {"band_gap_eV": 4.53, "gap_type": "direct", "valence_top_at": "Γ", "conduction_bottom_at": "Γ", "least_direct_gap_eV": 4.53, "band_gap_with_spin_orbit_eV": 4.51, "least_direct_gap_with_spin_orbit_eV": 4.51}, "structure": {"origin_choice": 2, "cell": {"a": 10.355}, "sites": [["Ho", "16c", 0, 0, 0], ["Sn", "16d", 0.5, 0.5, 0.5], ["O", "8a", 0.125, 0.125, 0.125], ["O", "48f", 0.4112, 0.125, 0.125]], "relaxed_in": "r²SCAN", "starting_structure": "a calculated one from the Materials Project"}, "ground_state": {"method": "r²SCAN", "program": "our DFT code", "energy_above_hull_meV_per_atom": 0, "band_gap_eV": 3.59, "band_gap_with_spin_orbit_eV": 3.57, "magnetic_order_without_4f_moments": "none"}, "notes_on_the_results": {"notes": ["The gap with spin–orbit coupling is HSE06's, less the 0.02 eV that the coupling takes from the gap in VASP's r²SCAN on this structure. That is only an estimate. The least direct gap with it is estimated in the same way. The coupling can't be added in our DFT code, since our PAW files with 4f electrons in the core are only scalar-relativistic."], "on_the_method": {"known_error": "In our tests on crystals other than halides to which it gave 4 to 6 eV, HSE06 missed 14 measured band gaps by 0.4 eV on average, nearly always too narrow, and 28 edges of absorption by as much, either way."}}, "run_times": {"this_property": ["Our DFT code, HSE06 single point with band energies (22 atoms, 3×3×3 k-mesh, bands at 3 k-points): 79 s on 16 vCPUs (AMD EPYC)."]}}